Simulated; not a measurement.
{"formula": "MgS", "space_group": "F-43m", "property": "the band gap in LAK, TASK, mTASK or HLE17, semilocal stand-ins for a hybrid", "method": {"name": "a meta-GGA made for gaps, starting from the crystal as relaxed in r²SCAN", "program": "VASP 6.6.1", "settings": {"functional": "mTASK"}, "run_in": "mTASK", "in_general": "Each meta-GGA is self-consistent on the ground state's structure and magnetic order, without spin–orbit coupling. Against measured gaps, our mean signed errors for s–p semiconductors and for insulators over 4.5 eV were: TASK +0.1 and −0.5 eV, mTASK +0.4 and +0.5, LAK −0.2 and −2.4, HLE17 −0.3 and −1.7, and r²SCAN −0.6 and −2.5. All were low for oxides with empty d shells, and TASK averaged −0.7 in oxides and fluorides. VASP gives the levels, and our own scripts find the band edges. Any check in GPAW calls Libxc through a wrapper of our own for LAK and HLE17, and makes some of its PAW files afresh."}, "structure": {"cell": {"a": 5.663}, "sites": [["Mg", "4a", 0, 0, 0], ["S", "4c", 0.25, 0.25, 0.25]], "relaxed_in": "r²SCAN", "starting_structure": "a calculated one from the Open Quantum Materials Database"}, "values": {"band_gap_in_mTASK_in_eV": 6.29, "excess_of_the_least_direct_gap_over_the_band_gap_in_mTASK_in_eV": 0.57}, "notes_on_the_results": {"notes": ["Band gap in mTASK, by VASP, on the structure that r²SCAN gave: 6.29 eV, indirect, from Γ to X. The least direct gap is 6.86 eV, at Γ.", "Band gap in r²SCAN itself, by our DFT code in the ground state: 4.14 eV, direct, at Γ."]}, "run_times": {"this_calculation": ["VASP, mTASK ground state and band-edge search (2 atoms, 6×6×6 k-mesh): 29 s on 16 vCPUs (AMD EPYC)."]}}